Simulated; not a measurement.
{"material": "Cu(001) on TiN(001) (rock salt structure)", "family": "metal films on conducting carbides and nitrides", "design": {"metal": "Cu(001)", "substrate": "TiN(001)"}, "interface": "Cu(001) on TiN(001) (rock salt structure)", "metal_structure": "fcc", "model": "A clean film on a clean face, at 0 K. It is strained to a common cell with at least six of its atoms to a layer, and never to a smaller one or a multiple of that, even where the two lattices match, so it usually meets the face at many different sites. The work of adhesion is the work to part them, or twice the metal's surface energy if that is less. The contact angle follows from it by the Young–Dupré equation.", "method": "r²SCAN+rVV10 with PAW at 450 eV, in the DFT code. The learned potential PET-MAD searched for the face's reconstruction and the film's placing, and DFT relaxed the lowest that it found, with the ceramic's lower half held and the film's outer layers rigid. There is no dipole correction. Each material's crystal and surface energy, and an insulator's band edges, were calculated once beforehand, and aren't among this design's timed runs.", "check_against_measurements": {"summary": "The work of adhesion was compared with published wetting, mostly read at second hand (Samsonov 1980, Xiao 1996, Nicholas 1998, Frage 2002, and others). Nearly all is of liquid drops, whose works were divided by 0.78, the median ratio of the liquids' measured tensions to the calculated surface energies. Only six pairs on these crystals were scored, too few for a verdict. Changes between Ag, Cu, Co and Ni on TiN were 0.89 J/m² off, against 1.68 for predicting none. The one change of substrate was 2.7 J/m² off, against a single doubtful angle for Co on ZrN, so the least change is supported only for a change of metal. On TiN and TiC, Ag, Cu, Co and Sn came out 0.5 to 1.2 J/m² too high. Pairs that reacted in the laboratory or were disputed were left out, though some are allowed here, such as Co on TiC. The angle was not scored, and the height is unchecked. Those six are all on the rock salt structure. Two that were found later, Cu on Mo₂C and Ag on Ti₂SnC, were missed by 0.1 and 0.2 J/m². The second was calculated to wet fully, so its value is just twice silver's surface energy. The other structures are unchecked, as are films of Sb, Bi and compounds.", "properties": {"work of adhesion": {"bar": "missed, with an error in a change of 1.30 J/m² where at most 0.45 was allowed, on 4 independent changes where 8 were needed", "least_change_taken_as_resolved": "1.5 J/m²"}}}, "work_of_adhesion_J_per_m2": 1.83, "work_to_part_J_per_m2": 1.83, "work_to_part_before_sides_relax_J_per_m2": 2.27, "work_to_part_by_PET_MAD_J_per_m2": 1.17, "contact_angle_degrees": 95, "metal_surface_energy_J_per_m2": 2.02, "ceramic_surface_energy_mean_of_both_faces_J_per_m2": 1.86, "first_layer_above_highest_ceramic_atom_angstrom": 2.34, "first_layer_to_nearest_ceramic_atom": {"Cu–Ti": {"least_angstrom": 2.55, "mean_angstrom": 2.7}, "Cu–N": {"least_angstrom": 2.16, "mean_angstrom": 2.66}}, "area_angstrom2": 80.3, "film_principal_strains": [-0.0127, -0.0127], "angle_as_laid_between_film_shortest_in_plane_bond_and_face_shortest_repeat_degrees": 33.7, "k_mesh": [3, 3, 1], "structure_relaxed_by_PET_MAD": {"cell_angstrom": [[8.963, 0.0, 0.0], [0.0, 8.963, 0.0], [0.0, 0.0, 25.287]], "elements": ["Ti", "Ti", "Ti", "Ti", "Ti", "Ti", "Ti", "Ti", "Ti", "N", "N", "N", "N", "N", "N", "N", "N", "N", "Ti", "Ti", "Ti", "Ti", "Ti", "Ti", "Ti", "Ti", "Ti", "N", "N", "N", "N", "N", "N", "N", "N", "N", "Ti", "Ti", "Ti", "Ti", "Ti", "Ti", "Ti", "Ti", "Ti", "N", "N", "N", "N", "N", "N", "N", "N", "N", "Ti", "Ti", "Ti", "Ti", "Ti", "Ti", "Ti", "Ti", "Ti", "N", "N", "N", "N", "N", "N", "N", "N", "N", "Cu", "Cu", "Cu", "Cu", "Cu", "Cu", "Cu", "Cu", "Cu", "Cu", "Cu", "Cu", "Cu", "Cu", "Cu", "Cu", "Cu", "Cu", "Cu", "Cu", "Cu", "Cu", "Cu", "Cu", "Cu", "Cu", "Cu", "Cu", "Cu", "Cu", "Cu", "Cu", "Cu", "Cu", "Cu", "Cu", "Cu", "Cu", "Cu", "Cu", "Cu", "Cu", "Cu", "Cu", "Cu", "Cu", "Cu", "Cu", "Cu", "Cu", "Cu", "Cu"], "positions_angstrom": [[1.494, 1.493, 5.66], [1.494, 4.481, 5.66], [1.494, 7.469, 5.66], [4.481, 1.493, 5.66], [4.481, 4.481, 5.66], [4.481, 7.469, 5.66], [7.469, 1.493, 5.66], [7.469, 4.481, 5.66], [7.469, 7.469, 5.66], [8.963, 2.987, 5.5], [8.963, 5.975, 5.5], [8.963, 8.963, 5.5], [2.987, 2.987, 5.5], [2.987, 5.975, 5.5], [2.987, 8.963, 5.5], [5.975, 2.987, 5.5], [5.975, 5.975, 5.5], [5.975, 8.963, 5.5], [0.0, 0.0, 7.657], [0.0, 2.988, 7.657], [0.0, 5.975, 7.657], [2.988, 0.0, 7.657], [2.988, 2.988, 7.657], [2.988, 5.975, 7.657], [5.975, 0.0, 7.657], [5.975, 2.988, 7.657], [5.975, 5.975, 7.657], [1.494, 1.494, 7.657], [1.494, 4.481, 7.657], [1.494, 7.469, 7.657], [4.481, 1.494, 7.657], [4.481, 4.481, 7.657], [4.481, 7.469, 7.657], [7.469, 1.494, 7.657], [7.469, 4.481, 7.657], [7.469, 7.469, 7.657], [1.491, 1.497, 9.754], [1.493, 4.483, 9.753], [1.496, 7.47, 9.754], [4.48, 1.49, 9.77], [4.48, 4.48, 9.754], [4.487, 7.47, 9.769], [7.462, 1.496, 9.771], [7.469, 4.485, 9.754], [7.47, 7.477, 9.77], [-0.001, 2.986, 9.803], [-0.0, 5.978, 9.803], [-0.001, 0.002, 9.805], [2.991, 2.985, 9.803], [2.992, 5.977, 9.804], [2.992, -0.001, 9.802], [5.976, 2.985, 9.805], [5.978, 5.978, 9.802], [5.977, -0.0, 9.829], [8.98, 8.957, 11.857], [8.989, 2.98, 11.866], [8.956, 5.949, 11.866], [2.974, 8.968, 11.853], [2.996, 3.01, 11.868], [2.964, 5.982, 11.869], [5.974, 8.964, 11.901], [5.982, 3.007, 11.858], [5.969, 5.964, 11.853], [1.492, 1.502, 11.87], [1.496, 4.483, 11.842], [1.502, 7.465, 11.869], [4.464, 1.493, 11.933], [4.477, 4.478, 11.867], [4.484, 7.45, 11.93], [7.47, 1.514, 11.936], [7.475, 4.487, 11.872], [7.49, 7.47, 11.934], [16.33, 1.939, 14.128], [10.791, 2.699, 14.391], [8.707, 4.093, 14.405], [14.262, 3.421, 14.456], [12.186, 4.789, 14.398], [10.094, 6.178, 14.409], [7.94, 7.529, 14.131], [15.595, 5.456, 14.44], [13.533, 6.947, 14.151], [11.46, 8.254, 14.439], [9.425, 0.624, 14.459], [14.928, 8.927, 14.552], [12.95, 1.362, 14.147], [7.704, 0.299, 16.179], [11.168, 1.0, 16.175], [9.048, 2.372, 16.163], [14.59, 1.699, 16.18], [12.514, 3.041, 16.161], [10.448, 4.438, 16.175], [8.376, 5.84, 16.163], [15.971, 3.722, 16.178], [13.888, 5.161, 16.176], [11.847, 6.511, 16.162], [9.729, 7.878, 16.179], [15.269, 7.181, 16.174], [13.187, 8.583, 16.176], [16.308, 2.028, 18.007], [10.792, 2.717, 18.007], [8.724, 4.096, 18.007], [14.239, 3.407, 18.007], [12.171, 4.786, 18.007], [10.102, 6.165, 18.007], [8.034, 7.544, 18.007], [15.618, 5.475, 18.007], [13.55, 6.854, 18.007], [11.481, 8.233, 18.007], [9.413, 0.649, 18.007], [14.929, 8.922, 18.007], [12.86, 1.338, 18.007], [7.689, 0.304, 19.787], [11.137, 0.994, 19.787], [9.068, 2.373, 19.787], [14.584, 1.683, 19.787], [12.516, 3.062, 19.787], [10.447, 4.441, 19.787], [8.379, 5.82, 19.787], [15.963, 3.752, 19.787], [13.894, 5.13, 19.787], [11.826, 6.509, 19.787], [9.758, 7.888, 19.787], [15.273, 7.199, 19.787], [13.205, 8.578, 19.787]]}, "structure_relaxed_by_DFT": {"cell_angstrom": [[8.963, 0.0, 0.0], [0.0, 8.963, 0.0], [0.0, 0.0, 25.287]], "elements": ["Ti", "Ti", "Ti", "Ti", "Ti", "Ti", "Ti", "Ti", "Ti", "N", "N", "N", "N", "N", "N", "N", "N", "N", "Ti", "Ti", "Ti", "Ti", "Ti", "Ti", "Ti", "Ti", "Ti", "N", "N", "N", "N", "N", "N", "N", "N", "N", "Ti", "Ti", "Ti", "Ti", "Ti", "Ti", "Ti", "Ti", "Ti", "N", "N", "N", "N", "N", "N", "N", "N", "N", "Ti", "Ti", "Ti", "Ti", "Ti", "Ti", "Ti", "Ti", "Ti", "N", "N", "N", "N", "N", "N", "N", "N", "N", "Cu", "Cu", "Cu", "Cu", "Cu", "Cu", "Cu", "Cu", "Cu", "Cu", "Cu", "Cu", "Cu", "Cu", "Cu", "Cu", "Cu", "Cu", "Cu", "Cu", "Cu", "Cu", "Cu", "Cu", "Cu", "Cu", "Cu", "Cu", "Cu", "Cu", "Cu", "Cu", "Cu", "Cu", "Cu", "Cu", "Cu", "Cu", "Cu", "Cu", "Cu", "Cu", "Cu", "Cu", "Cu", "Cu", "Cu", "Cu", "Cu", "Cu", "Cu", "Cu"], "positions_angstrom": [[1.494, 1.493, 5.66], [1.494, 4.481, 5.66], [1.494, 7.469, 5.66], [4.481, 1.493, 5.66], [4.481, 4.481, 5.66], [4.481, 7.469, 5.66], [7.469, 1.493, 5.66], [7.469, 4.481, 5.66], [7.469, 7.469, 5.66], [8.963, 2.987, 5.5], [8.963, 5.975, 5.5], [8.963, 8.963, 5.5], [2.987, 2.987, 5.5], [2.987, 5.975, 5.5], [2.987, 8.963, 5.5], [5.975, 2.987, 5.5], [5.975, 5.975, 5.5], [5.975, 8.963, 5.5], [0.0, 0.0, 7.657], [0.0, 2.988, 7.657], [0.0, 5.975, 7.657], [2.988, 0.0, 7.657], [2.988, 2.988, 7.657], [2.988, 5.975, 7.657], [5.975, 0.0, 7.657], [5.975, 2.988, 7.657], [5.975, 5.975, 7.657], [1.494, 1.494, 7.657], [1.494, 4.481, 7.657], [1.494, 7.469, 7.657], [4.481, 1.494, 7.657], [4.481, 4.481, 7.657], [4.481, 7.469, 7.657], [7.469, 1.494, 7.657], [7.469, 4.481, 7.657], [7.469, 7.469, 7.657], [1.494, 1.492, 9.747], [1.495, 4.481, 9.747], [1.494, 7.469, 9.747], [4.483, 1.488, 9.76], [4.482, 4.481, 9.747], [4.486, 7.468, 9.76], [7.465, 1.492, 9.76], [7.468, 4.48, 9.746], [7.469, 7.473, 9.76], [-0.001, 2.983, 9.797], [-0.003, 5.975, 9.797], [-0.003, -0.001, 9.808], [2.992, 2.985, 9.798], [2.989, 5.978, 9.798], [2.992, -0.001, 9.806], [5.976, 2.983, 9.807], [5.976, 5.978, 9.807], [5.976, -0.001, 9.83], [8.986, 8.954, 11.874], [8.996, 2.978, 11.866], [8.956, 5.94, 11.866], [2.964, 8.969, 11.869], [2.997, 3.016, 11.87], [2.956, 5.983, 11.87], [5.973, 8.963, 11.916], [5.984, 3.014, 11.871], [5.968, 5.954, 11.87], [1.489, 1.501, 11.836], [1.494, 4.482, 11.802], [1.501, 7.462, 11.835], [4.459, 1.489, 11.91], [4.474, 4.474, 11.834], [4.485, 7.444, 11.909], [7.466, 1.515, 11.91], [7.477, 4.486, 11.836], [7.492, 7.471, 11.91], [16.337, 1.932, 14.029], [10.788, 2.696, 14.303], [8.704, 4.101, 14.314], [14.281, 3.422, 14.374], [12.194, 4.786, 14.305], [10.101, 6.187, 14.315], [7.932, 7.528, 14.033], [15.584, 5.465, 14.367], [13.531, 6.961, 14.05], [11.467, 8.272, 14.363], [9.425, 0.613, 14.377], [14.93, 8.931, 14.467], [12.961, 1.37, 14.046], [7.705, 0.292, 16.094], [11.162, 1.006, 16.101], [9.047, 2.375, 16.071], [14.601, 1.702, 16.096], [12.514, 3.043, 16.067], [10.449, 4.442, 16.1], [8.379, 5.846, 16.072], [15.975, 3.73, 16.103], [13.885, 5.156, 16.103], [11.85, 6.511, 16.065], [9.736, 7.879, 16.104], [15.258, 7.186, 16.091], [13.189, 8.597, 16.092], [16.308, 2.03, 17.912], [10.793, 2.719, 17.912], [8.724, 4.098, 17.912], [14.24, 3.409, 17.912], [12.172, 4.788, 17.912], [10.103, 6.167, 17.912], [8.035, 7.546, 17.912], [15.619, 5.477, 17.912], [13.551, 6.856, 17.912], [11.482, 8.235, 17.912], [9.414, 0.651, 17.912], [14.93, 8.924, 17.912], [12.861, 1.34, 17.912], [7.69, 0.306, 19.693], [11.138, 0.996, 19.693], [9.069, 2.375, 19.693], [14.585, 1.685, 19.693], [12.516, 3.064, 19.693], [10.448, 4.443, 19.693], [8.38, 5.822, 19.693], [15.964, 3.754, 19.693], [13.895, 5.132, 19.693], [11.827, 6.511, 19.693], [9.759, 7.89, 19.693], [15.274, 7.201, 19.693], [13.206, 8.58, 19.693]]}, "run_times": ["search of a film's placings with PET-MAD, 2 runs (124 atoms): 59 to 90 s each on 16 vCPUs (AMD EPYC).", "r²SCAN+rVV10 relaxation of a slab, 7 runs (52 to 124 atoms): 26 to 273 s each on 16 vCPUs (AMD EPYC, Intel Xeon)."]}